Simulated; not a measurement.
{"material": "Hf₂Si on BAs(001)", "family": "metallic compounds on III–V and II–VI semiconductors", "design": {"semiconductor": "BAs", "face": "(001)", "contact": "Hf2Si"}, "name": "Hf₂Si on BAs(001)", "semiconductor": "BAs", "semiconductor_face": "(001)", "contact": "Hf2Si", "contact_structure": "CuAl₂ type", "contact_space_group": "I4/mcm", "spin": "none, so any magnetic order is left out", "terminating_element": null, "segregated_element": null, "method": "Periodic cells of alternating semiconductor and contact, each with two interfaces and its own orientation of the contact, which takes the strain. The learned potential PET-MAD chose each cell's endings and arrangement. Our DFT code then relaxed all but the semiconductor's middle in r²SCAN (PAW, 480 eV). A barrier joins r²SCAN's Fermi level to the bulk's HSE06 band edges through the electrostatic potential in that middle, with spin–orbit coupling in the valence edge. It and the interface energy are means of the cell's two interfaces. The interface energy is against the bulk semiconductor and the strained contact, whose strain energy is the learned potential's, at the chemical potentials given, and against the pure element for any added atoms. A relaxation has settled once its forces are under 0.12 eV/Å and the next step promises under 0.03 eV, or once they are under 0.35 eV/Å and two steps have gained under 0.03 eV.", "check_against_measurements": {"summary": "This method failed its comparison with measurements on such contacts. Against 47 published barriers of cleanly laid contacts on III–V crystals, nearly all pure metals and two on an antimony-covered face, it was 0.30 eV off (root mean square), and 0.19 eV too low on average. The difference between two contacts on one crystal was 0.22 eV off, which is worse than the 0.17 eV of predicting none, though the difference between two semiconductors under one metal did beat that. These compounds, the ordered alloys and interface energies are unchecked. So these values are this method's, and aren't known to be a real contact's.", "properties": {}}, "notes": ["arsenic's chemical potential is against its layers as r²SCAN relaxed them, which lie much further apart than in grey arsenic", "every interface is clean and at 0 K; the search lets the outer 3 to 4 Å of each crystal mix, which for a reactive metal can take up most or all of the contact, as that may be only 11 Å thick", "the search is short and can miss the lowest arrangement, and the barriers have no image lowering or band bending", "the k-mesh is shifted to leave out the zone's centre, so states at a band's very edge aren't sampled; a negative barrier means that the Fermi level lies in the band, and its size is rough", "VASP supplied the band edges' small steps from the k-mesh to the true extrema, and the spin–orbit shift"], "caution": "Some of these results are doubtful; see the notes after them.", "electron_barrier_eV": 1.12, "hole_barrier_eV": 0.64, "hse06_band_gap_eV": 1.76, "interface_energy_J_per_m2": 1.0, "values_are": "means over the cells", "cells_without_a_result": 0, "barrier_standard_error_eV": 0.1, "barrier_standard_error_is": "from the 0.14 eV by which such a contact's cells usually scatter", "chemical_potentials_against_the_elements_eV": {"B": -0.1, "As": -0.1, "Hf": -0.59, "Si": -1.18}, "cells": [{"contact_face": "(001)", "contact_strains_percent": [3.2, 3.2], "area_angstrom2": 45.8, "formula": "As36B32Hf25Si10", "electron_barrier_eV": 1.08, "hole_barrier_eV": 0.68, "interface_energy_J_per_m2": 0.82, "rough_electron_barriers_at_the_semiconductors_upper_and_lower_faces_from_the_field_in_its_middle_eV": [1.01, 1.15], "k_mesh": [4, 4, 1], "largest_force_eV_per_angstrom": 0.072, "relaxation_settled": true, "thickest_mixed_layer_angstrom": 0.8, "contact_atoms": 35, "contact_atoms_over_3.6_angstrom_from_the_semiconductors": 23, "structure_from_the_learned_potential": {"lattice_angstrom": [[6.769, 0.0, 0.0], [0.0, 6.769, 0.0], [2.428, -1.703, 36.132]], "species": ["Hf", "Hf", "Hf", "Hf", "Si", "Si", "Hf", "Hf", "Hf", "Hf", "As", "As", "As", "As", "B", "B", "B", "B", "As", "As", "As", "As", "B", "B", "B", "B", "As", "As", "As", "As", "B", "B", "B", "B", "As", "As", "As", "As", "B", "B", "B", "B", "As", "As", "As", "As", "B", "B", "B", "B", "As", "As", "As", "As", "B", "B", "B", "B", "As", "As", "As", "As", "B", "B", "B", "B", "As", "As", "As", "As", "B", "B", "B", "B", "Hf", "As", "As", "As", "As", "Hf", "Hf", "Hf", "Hf", "Si", "Si", "Hf", "Hf", "Hf", "Hf", "Si", "Si", "Hf", "Hf", "Hf", "Hf", "Si", "Si", "Hf", "Hf", "Hf", "Hf", "Si", "Si"], "cartesian_positions_angstrom": [[1.767, 2.735, -13.475], [5.152, 4.068, -13.469], [6.434, 0.642, -13.442], [3.051, 6.159, -13.444], [4.119, 1.673, -12.2], [0.735, 5.131, -12.194], [6.371, 2.911, -11.065], [2.984, 3.886, -11.067], [1.794, 0.594, -10.891], [5.172, 6.209, -10.888], [3.393, 1.841, -9.068], [0.006, 4.93, -9.068], [0.021, 1.591, -8.921], [3.409, 5.179, -8.915], [5.056, 1.666, -7.791], [1.67, 5.106, -7.792], [1.728, 1.663, -7.753], [5.116, 5.108, -7.75], [1.694, 3.393, -6.596], [5.08, 3.379, -6.594], [5.077, 0.004, -6.557], [1.692, 6.768, -6.558], [3.385, 3.379, -5.396], [3.382, 6.749, -5.373], [0.001, 3.392, -5.396], [-0.002, 6.791, -5.372], [3.386, 5.064, -4.185], [3.384, 1.688, -4.192], [-0.0, 5.084, -4.192], [0.002, 1.708, -4.184], [5.077, 1.692, -2.992], [5.077, 5.077, -2.992], [1.692, 1.692, -2.992], [1.692, 5.077, -2.992], [5.077, 3.384, -1.795], [5.077, 6.769, -1.795], [1.692, 3.384, -1.795], [1.692, 6.769, -1.795], [0.0, 6.769, -0.598], [0.0, 3.384, -0.598], [3.384, 6.769, -0.598], [3.384, 3.384, -0.598], [0.0, 1.692, 0.598], [0.0, 5.077, 0.598], [3.384, 1.692, 0.598], [3.384, 5.077, 0.598], [1.692, 5.077, 1.795], [1.692, 1.692, 1.795], [5.077, 5.077, 1.795], [5.077, 1.692, 1.795], [1.692, 6.769, 2.992], [1.692, 3.384, 2.992], [5.077, 6.769, 2.992], [5.077, 3.384, 2.992], [3.386, 3.39, 4.183], [3.383, 6.769, 4.197], [0.003, 3.395, 4.171], [-0.004, 6.751, 4.196], [3.37, 5.067, 5.408], [3.404, 1.709, 5.372], [-0.019, 5.045, 5.442], [0.007, 1.71, 5.312], [1.659, 1.689, 6.496], [5.149, 1.748, 6.526], [5.018, 5.056, 6.647], [1.702, 5.002, 6.653], [1.704, 0.022, 7.692], [5.148, 0.072, 7.706], [1.665, 3.248, 7.853], [5.031, 3.35, 7.877], [3.531, 0.618, 8.761], [3.338, 2.585, 8.948], [6.714, 0.07, 9.037], [6.738, 3.408, 9.083], [1.869, 0.9, 10.239], [0.237, 5.178, 10.281], [6.215, 1.839, 10.418], [3.912, 6.192, 10.627], [3.083, 3.166, 11.07], [5.314, 4.551, 12.342], [2.016, 5.507, 12.436], [4.315, 1.193, 12.535], [0.847, 2.353, 12.677], [6.536, -0.015, 13.686], [3.158, 3.406, 13.847], [4.218, 5.716, 15.033], [0.808, 4.47, 15.038], [5.485, 2.345, 15.045], [2.112, 1.031, 15.048], [3.153, 3.396, 16.316], [6.534, 0.004, 16.288], [5.484, 4.449, 17.58], [4.213, 1.063, 17.582], [2.094, 5.724, 17.582], [0.828, 2.328, 17.587], [6.539, 0.004, 18.847], [3.157, 3.394, 18.864], [2.096, 1.062, 20.122], [0.827, 4.45, 20.122], [5.482, 2.333, 20.124], [4.212, 5.717, 20.123], [3.159, 3.397, 21.425], [6.544, -0.001, 21.418]]}, "structure_relaxed_in_r2scan": {"lattice_angstrom": [[6.769, 0.0, 0.0], [0.0, 6.769, 0.0], [2.605, -1.71, 36.141]], "species": ["Hf", "Hf", "Hf", "Hf", "Si", "Si", "Hf", "Hf", "Hf", "Hf", "As", "As", "As", "As", "B", "B", "B", "B", "As", "As", "As", "As", "B", "B", "B", "B", "As", "As", "As", "As", "B", "B", "B", "B", "As", "As", "As", "As", "B", "B", "B", "B", "As", "As", "As", "As", "B", "B", "B", "B", "As", "As", "As", "As", "B", "B", "B", "B", "As", "As", "As", "As", "B", "B", "B", "B", "As", "As", "As", "As", "B", "B", "B", "B", "Hf", "As", "As", "As", "As", "Hf", "Hf", "Hf", "Hf", "Si", "Si", "Hf", "Hf", "Hf", "Hf", "Si", "Si", "Hf", "Hf", "Hf", "Hf", "Si", "Si", "Hf", "Hf", "Hf", "Hf", "Si", "Si"], "cartesian_positions_angstrom": [[1.567, 2.748, -13.42], [4.954, 4.073, -13.421], [6.234, 0.641, -13.414], [2.854, 6.173, -13.414], [3.91, 1.699, -12.232], [0.528, 5.122, -12.213], [6.166, 2.897, -11.002], [2.782, 3.916, -11.002], [1.567, 0.594, -10.942], [4.936, 6.233, -10.935], [3.426, 1.775, -9.152], [0.013, 5.012, -9.13], [0.069, 1.629, -8.898], [3.47, 5.159, -8.891], [5.072, 1.667, -7.818], [1.689, 5.102, -7.831], [1.78, 1.675, -7.777], [5.159, 5.082, -7.749], [1.716, 3.399, -6.612], [5.099, 3.364, -6.596], [5.104, -0.001, -6.575], [1.722, 6.768, -6.584], [3.4, 3.384, -5.399], [3.404, 6.751, -5.384], [0.021, 3.378, -5.4], [0.023, 6.788, -5.385], [3.393, 5.069, -4.188], [3.386, 1.688, -4.196], [0.005, 5.08, -4.199], [0.011, 1.698, -4.186], [5.077, 1.692, -2.992], [5.077, 5.077, -2.992], [1.692, 1.692, -2.992], [1.692, 5.077, -2.992], [5.077, 3.384, -1.795], [5.077, 6.769, -1.795], [1.692, 3.384, -1.795], [1.692, 6.769, -1.795], [0.0, 6.769, -0.598], [0.0, 3.384, -0.598], [3.384, 6.769, -0.598], [3.384, 3.384, -0.598], [0.0, 1.692, 0.598], [0.0, 5.077, 0.598], [3.384, 1.692, 0.598], [3.384, 5.077, 0.598], [1.692, 5.077, 1.795], [1.692, 1.692, 1.795], [5.077, 5.077, 1.795], [5.077, 1.692, 1.795], [1.692, 6.769, 2.992], [1.692, 3.384, 2.992], [5.077, 6.769, 2.992], [5.077, 3.384, 2.992], [3.386, 3.39, 4.189], [3.383, 6.772, 4.196], [0.003, 3.398, 4.176], [-0.005, 6.749, 4.198], [3.369, 5.074, 5.409], [3.402, 1.706, 5.38], [-0.017, 5.048, 5.448], [0.009, 1.706, 5.324], [1.666, 1.696, 6.51], [5.145, 1.749, 6.534], [5.014, 5.065, 6.65], [1.704, 5.009, 6.66], [1.705, 0.032, 7.722], [5.139, 0.08, 7.724], [1.668, 3.26, 7.851], [5.024, 3.353, 7.88], [3.519, 0.628, 8.787], [3.327, 2.568, 8.978], [6.728, 0.075, 9.038], [6.736, 3.422, 9.063], [1.884, 0.858, 10.323], [0.232, 5.15, 10.283], [6.242, 1.85, 10.387], [3.97, 6.217, 10.667], [3.093, 3.159, 11.089], [5.353, 4.514, 12.42], [2.04, 5.507, 12.466], [4.329, 1.176, 12.575], [0.836, 2.36, 12.704], [6.549, -0.021, 13.736], [3.151, 3.388, 13.901], [4.202, 5.708, 15.018], [0.798, 4.46, 15.034], [5.479, 2.339, 15.052], [2.113, 1.03, 15.059], [3.143, 3.401, 16.345], [6.522, -0.0, 16.308], [5.477, 4.449, 17.625], [4.199, 1.058, 17.621], [2.088, 5.719, 17.622], [0.819, 2.33, 17.619], [6.528, 0.007, 18.859], [3.142, 3.39, 18.885], [2.086, 1.064, 20.139], [0.811, 4.444, 20.122], [5.468, 2.333, 20.135], [4.193, 5.722, 20.119], [3.144, 3.396, 21.429], [6.528, 0.003, 21.426]]}}, {"contact_face": "(100)", "contact_strains_percent": [3.2, -1.8], "area_angstrom2": 68.7, "formula": "As54B48Hf29Si12", "electron_barrier_eV": 1.16, "hole_barrier_eV": 0.6, "interface_energy_J_per_m2": 1.18, "rough_electron_barriers_at_the_semiconductors_upper_and_lower_faces_from_the_field_in_its_middle_eV": [1.01, 1.31], "k_mesh": [4, 4, 1], "largest_force_eV_per_angstrom": 0.091, "relaxation_settled": true, "thickest_mixed_layer_angstrom": 0.4, "contact_atoms": 41, "contact_atoms_over_3.6_angstrom_from_the_semiconductors": 23, "structure_from_the_learned_potential": {"lattice_angstrom": [[6.769, 0.0, 0.0], [0.0, 10.154, 0.0], [-1.05, -3.064, 32.509]], "species": ["Hf", "Hf", "Hf", "Hf", "Si", "Si", "Si", "Si", "Hf", "Hf", "Hf", "Hf", "Hf", "Hf", "Hf", "As", "As", "As", "As", "As", "B", "B", "B", "B", "B", "B", "As", "As", "As", "As", "As", "As", "B", "B", "B", "B", "B", "B", "As", "As", "As", "As", "As", "As", "B", "B", "B", "B", "B", "B", "As", "As", "As", "As", "As", "As", "B", "B", "B", "B", "B", "B", "As", "As", "As", "As", "As", "As", "B", "B", "B", "B", "B", "B", "As", "As", "As", "As", "As", "As", "B", "B", "B", "B", "B", "B", "As", "As", "As", "As", "As", "As", "B", "B", "B", "B", "B", "B", "As", "As", "As", "As", "As", "As", "B", "B", "B", "B", "B", "B", "As", "As", "As", "As", "As", "As", "Hf", "Hf", "As", "Hf", "Hf", "Hf", "Hf", "Si", "Si", "Si", "Si", "Hf", "Hf", "Hf", "Hf", "Hf", "Hf", "Hf", "Hf", "Si", "Si", "Si", "Si", "Hf", "Hf", "Hf", "Hf"], "cartesian_positions_angstrom": [[5.678, 4.705, -13.426], [3.51, 2.159, -13.302], [3.528, 7.273, -13.314], [5.625, 9.794, -13.196], [1.173, 3.466, -12.398], [1.244, 5.956, -12.363], [1.219, 8.468, -12.214], [1.155, 0.935, -12.168], [3.48, 4.74, -11.601], [5.681, 2.314, -11.274], [5.751, 6.945, -11.278], [3.406, 9.902, -11.12], [0.028, 9.461, -10.001], [2.016, 7.114, -9.836], [1.758, 3.109, -9.827], [4.504, 8.286, -9.324], [6.742, 5.128, -9.176], [3.469, 5.034, -8.955], [3.456, 1.328, -8.92], [6.635, 1.599, -8.81], [0.856, 8.472, -7.876], [1.673, 5.06, -7.866], [5.17, 5.081, -7.766], [1.688, 1.657, -7.751], [5.748, 8.507, -7.658], [5.011, 1.685, -7.613], [1.62, 6.804, -6.689], [1.61, 10.076, -6.637], [5.17, 6.793, -6.595], [1.69, 3.382, -6.571], [5.068, 3.414, -6.545], [5.119, 10.122, -6.494], [3.353, -0.06, -5.424], [3.384, 3.416, -5.377], [3.388, 6.83, -5.483], [0.009, 0.03, -5.31], [-0.01, 3.379, -5.368], [0.007, 6.727, -5.345], [3.371, 1.68, -4.22], [3.372, 5.118, -4.221], [3.37, 8.455, -4.196], [0.012, 1.7, -4.158], [0.015, 5.065, -4.167], [0.015, 8.453, -4.174], [5.077, 8.461, -2.992], [5.077, 1.692, -2.992], [5.077, 5.077, -2.992], [1.692, 8.461, -2.992], [1.692, 1.692, -2.992], [1.692, 5.077, -2.992], [5.077, 0.0, -1.795], [5.077, 3.384, -1.795], [5.077, 6.769, -1.795], [1.692, 0.0, -1.795], [1.692, 3.384, -1.795], [1.692, 6.769, -1.795], [0.0, 6.769, -0.598], [0.0, 0.0, -0.598], [0.0, 3.384, -0.598], [3.384, 6.769, -0.598], [3.384, 0.0, -0.598], [3.384, 3.384, -0.598], [0.0, 8.461, 0.598], [0.0, 1.692, 0.598], [0.0, 5.077, 0.598], [3.384, 8.461, 0.598], [3.384, 1.692, 0.598], [3.384, 5.077, 0.598], [1.692, 5.077, 1.795], [1.692, 8.461, 1.795], [1.692, 1.692, 1.795], [5.077, 5.077, 1.795], [5.077, 8.461, 1.795], [5.077, 1.692, 1.795], [1.692, 6.769, 2.992], [1.692, 0.0, 2.992], [1.692, 3.384, 2.992], [5.077, 6.769, 2.992], [5.077, 0.0, 2.992], [5.077, 3.384, 2.992], [3.381, 3.378, 4.19], [3.379, 6.77, 4.189], [3.384, 0.002, 4.173], [0.001, 3.379, 4.194], [0.005, 6.767, 4.186], [0.0, 0.0, 4.189], [3.38, 5.073, 5.385], [3.383, 8.478, 5.369], [3.376, 1.676, 5.379], [0.005, 5.079, 5.384], [0.003, 8.459, 5.38], [0.004, 1.685, 5.396], [5.07, 8.456, 6.559], [5.06, 1.678, 6.57], [5.079, 5.09, 6.566], [1.701, 8.488, 6.574], [1.689, 5.068, 6.596], [1.702, 1.661, 6.603], [1.71, 6.809, 7.732], [5.073, 3.388, 7.728], [5.061, 10.129, 7.759], [5.04, 6.78, 7.766], [1.727, 3.349, 7.789], [1.663, 10.14, 7.854], [0.016, 6.88, 8.872], [6.762, 3.297, 8.917], [3.398, 10.105, 8.98], [3.43, 3.414, 8.987], [3.343, 6.782, 9.033], [6.687, 10.155, 9.051], [0.061, 5.101, 9.811], [3.692, 1.675, 10.066], [6.536, 8.469, 10.276], [3.409, 8.429, 10.283], [3.408, 5.112, 10.329], [6.548, 1.703, 10.348], [1.231, 6.7, 11.443], [5.576, 4.206, 11.752], [1.966, 1.624, 11.77], [4.673, 7.011, 12.466], [4.752, 1.509, 12.624], [2.33, 9.241, 12.692], [2.333, 4.151, 12.732], [0.11, 5.511, 13.684], [0.142, 8.002, 13.717], [0.093, 2.91, 13.767], [0.121, 0.339, 13.775], [2.497, 6.73, 14.622], [4.554, 4.199, 14.669], [4.562, 9.24, 14.678], [2.466, 1.638, 14.674], [1.231, 4.208, 15.921], [1.222, 9.238, 15.936], [5.853, 6.738, 15.958], [5.833, 1.633, 15.946], [3.537, 5.476, 16.953], [3.523, 0.356, 16.917], [3.526, 7.972, 16.957], [3.532, 2.93, 16.908], [5.839, 9.211, 17.988], [5.857, 4.216, 17.97], [1.2, 6.736, 18.032], [1.235, 1.654, 17.924]]}, "structure_relaxed_in_r2scan": {"lattice_angstrom": [[6.769, 0.0, 0.0], [0.0, 10.154, 0.0], [-0.959, -3.03, 32.603]], "species": ["Hf", "Hf", "Hf", "Hf", "Si", "Si", "Si", "Si", "Hf", "Hf", "Hf", "Hf", "Hf", "Hf", "Hf", "As", "As", "As", "As", "As", "B", "B", "B", "B", "B", "B", "As", "As", "As", "As", "As", "As", "B", "B", "B", "B", "B", "B", "As", "As", "As", "As", "As", "As", "B", "B", "B", "B", "B", "B", "As", "As", "As", "As", "As", "As", "B", "B", "B", "B", "B", "B", "As", "As", "As", "As", "As", "As", "B", "B", "B", "B", "B", "B", "As", "As", "As", "As", "As", "As", "B", "B", "B", "B", "B", "B", "As", "As", "As", "As", "As", "As", "B", "B", "B", "B", "B", "B", "As", "As", "As", "As", "As", "As", "B", "B", "B", "B", "B", "B", "As", "As", "As", "As", "As", "As", "Hf", "Hf", "As", "Hf", "Hf", "Hf", "Hf", "Si", "Si", "Si", "Si", "Hf", "Hf", "Hf", "Hf", "Hf", "Hf", "Hf", "Hf", "Si", "Si", "Si", "Si", "Hf", "Hf", "Hf", "Hf"], "cartesian_positions_angstrom": [[5.6, 4.76, -13.477], [3.443, 2.202, -13.339], [3.45, 7.319, -13.339], [5.566, 9.842, -13.211], [1.091, 3.521, -12.418], [1.161, 6.01, -12.389], [1.139, 8.511, -12.242], [1.095, 0.963, -12.193], [3.423, 4.771, -11.715], [5.605, 2.385, -11.284], [5.663, 6.95, -11.273], [3.364, 9.9, -11.142], [-0.006, 9.425, -9.97], [1.976, 7.041, -9.874], [1.787, 3.015, -9.92], [4.469, 8.304, -9.32], [6.769, 5.078, -9.203], [3.51, 4.976, -9.045], [3.474, 1.312, -8.918], [6.628, 1.594, -8.835], [0.836, 8.454, -7.878], [1.694, 5.081, -7.878], [5.18, 5.062, -7.802], [1.686, 1.67, -7.745], [5.737, 8.507, -7.662], [5.027, 1.661, -7.605], [1.629, 6.821, -6.678], [1.611, 10.08, -6.641], [5.17, 6.776, -6.61], [1.698, 3.403, -6.588], [5.08, 3.405, -6.555], [5.124, 10.116, -6.477], [3.354, -0.053, -5.419], [3.384, 3.416, -5.382], [3.39, 6.826, -5.481], [0.017, 0.019, -5.309], [0.005, 3.381, -5.373], [0.016, 6.716, -5.354], [3.369, 1.682, -4.219], [3.376, 5.113, -4.22], [3.377, 8.456, -4.199], [0.014, 1.7, -4.164], [0.011, 5.059, -4.169], [0.013, 8.445, -4.178], [5.077, 8.461, -2.992], [5.077, 1.692, -2.992], [5.077, 5.077, -2.992], [1.692, 8.461, -2.992], [1.692, 1.692, -2.992], [1.692, 5.077, -2.992], [5.077, 0.0, -1.795], [5.077, 3.384, -1.795], [5.077, 6.769, -1.795], [1.692, 0.0, -1.795], [1.692, 3.384, -1.795], [1.692, 6.769, -1.795], [0.0, 6.769, -0.598], [0.0, 0.0, -0.598], [0.0, 3.384, -0.598], [3.384, 6.769, -0.598], [3.384, 0.0, -0.598], [3.384, 3.384, -0.598], [0.0, 8.461, 0.598], [0.0, 1.692, 0.598], [0.0, 5.077, 0.598], [3.384, 8.461, 0.598], [3.384, 1.692, 0.598], [3.384, 5.077, 0.598], [1.692, 5.077, 1.795], [1.692, 8.461, 1.795], [1.692, 1.692, 1.795], [5.077, 5.077, 1.795], [5.077, 8.461, 1.795], [5.077, 1.692, 1.795], [1.692, 6.769, 2.992], [1.692, 0.0, 2.992], [1.692, 3.384, 2.992], [5.077, 6.769, 2.992], [5.077, 0.0, 2.992], [5.077, 3.384, 2.992], [3.38, 3.374, 4.19], [3.376, 6.764, 4.19], [3.386, -0.008, 4.178], [0.0, 3.376, 4.194], [0.007, 6.763, 4.185], [-0.001, -0.009, 4.19], [3.376, 5.066, 5.384], [3.377, 8.465, 5.38], [3.375, 1.666, 5.38], [0.005, 5.075, 5.383], [0.003, 8.449, 5.384], [-0.004, 1.674, 5.394], [5.072, 8.441, 6.565], [5.058, 1.666, 6.574], [5.076, 5.085, 6.562], [1.694, 8.469, 6.587], [1.689, 5.054, 6.595], [1.692, 1.648, 6.595], [1.713, 6.778, 7.753], [5.072, 3.388, 7.725], [5.048, 10.109, 7.768], [5.042, 6.766, 7.785], [1.708, 3.324, 7.782], [1.653, 10.131, 7.855], [0.02, 6.828, 8.904], [6.763, 3.29, 8.928], [3.378, 10.088, 8.995], [3.412, 3.404, 8.957], [3.361, 6.762, 9.049], [6.674, 10.137, 9.059], [-0.024, 5.059, 9.913], [3.714, 1.679, 10.04], [6.504, 8.435, 10.253], [3.326, 8.428, 10.319], [3.371, 5.071, 10.299], [6.476, 1.684, 10.327], [1.218, 6.786, 11.457], [5.485, 4.361, 11.92], [2.062, 1.683, 11.82], [4.718, 7.166, 12.503], [4.799, 1.543, 12.66], [2.381, 9.309, 12.79], [2.318, 4.246, 12.76], [0.116, 5.605, 13.78], [0.183, 8.081, 13.788], [0.093, 2.993, 13.818], [0.161, 0.419, 13.847], [2.501, 6.804, 14.727], [4.577, 4.286, 14.766], [4.592, 9.319, 14.763], [2.492, 1.726, 14.747], [1.254, 4.281, 15.986], [1.259, 9.321, 16.005], [5.89, 6.824, 16.038], [5.862, 1.723, 16.017], [3.557, 5.558, 17.03], [3.545, 0.433, 16.986], [3.552, 8.047, 17.031], [3.545, 3.019, 16.979], [5.86, 9.287, 18.049], [5.873, 4.288, 18.026], [1.227, 6.819, 18.091], [1.26, 1.741, 17.982]]}}], "notes_on_the_results": {"notes": ["in cells 1 and 2 the two interfaces together are rich in the semiconductor's anions, as the search could choose among a face's endings and add atoms; a real contact with fewer to draw on could have another barrier", "the chemical potentials given are in the middle of the range that the two crystals allow; the search could add or remove atoms at those, as if from a reservoir, and the interface energy includes what that gained; had the two crystals been their only source, with pure elements left over, the same cells would give about 1.5 J/m², or less if those elements reacted in turn"]}, "run_times": ["structure search with the learned potential PET-MAD, 2 runs (103 to 143 atoms): 329 to 449 s each on 16 vCPUs (Intel Xeon).", "r²SCAN relaxation in our DFT code, 2 runs (103 to 143 atoms): 178 to 242 s each on 16 vCPUs (AMD EPYC, Intel Xeon).", "r²SCAN single point in our DFT code (103 atoms): 365 s on 16 vCPUs (AMD EPYC).", "r²SCAN single point in our DFT code (143 atoms): 256 s on 16 vCPUs (AMD EPYC)."]}